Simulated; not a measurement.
{"formula": "Cs2KTiBr6", "space_group": "Immm", "property": "magnetic ground state among collinear orders", "method": {"name": "r²SCAN+U+rVV10 (U = 1.4 eV on Ti)", "program": "dft", "known_error": "On oxides and halides with a U in our tests, it told rightly whether a magnet has a net moment or is an antiferromagnet in 158 of 184, missed measured ordered moments by 0.3 μB on average, and gave an order to 10 of 11 that really have none. Its competing phases and elements may have used any of our builds. Put on one zero, their energies agreed within 0.13 meV per atom in nine of ten, but about one magnetic run in fifty ended in another state."}, "notes": ["The moments are spins alone, and a site's is that within a sphere whose radius is about 0.4 of its atom's shortest bond.", "In our tests on five chlorides and bromides, the gap in r²SCAN with a U was up to 1.5 eV too narrow.", "A U can give moments to a compound with one d electron that really has none, as it does the metal SrVO₃, and VO₂, whose ions really pair.", "With a U, an order of the d orbitals can distort a crystal far more than it really does."], "caution": "Some of these results are doubtful; see the notes after them.", "values": {"magnetic_order": "ferromagnetic", "kind_of_order_is_decided_in_this_method": false, "net_moment_μB_per_formula_unit": 1.0, "magnetisation_T": 0.033, "site_moments_μB": {"Ti": 0.88}}, "structure": {"cell": {"a": 7.929, "b": 7.991, "c": 11.313}, "sites": [["Cs", "4i", 0, 0, 0.2505], ["K", "2b", 0, 0.5, 0.5], ["Ti", "2d", 0.5, 0, 0.5], ["Br", "4j", 0.5, 0, 0.2701], ["Br", "8n", 0.2285, 0.2707, 0]], "relaxed_in": "r²SCAN+U+rVV10 (U = 1.4 eV on Ti)", "starting_structure": "a calculated one from the Alexandria database"}, "ground_state": {"method": "r²SCAN+U+rVV10", "program": "dft", "energy_above_hull_meV_per_atom": 17}, "notes_on_the_results": {"notes": ["The crystal's structure is within 0.1 Å of space group Fm-3m.", "The crystal's relaxation began in space group Fm-3m with 10 atoms in the primitive cell, and didn't keep that symmetry.", "The magnetic order is undecided, since the lowest states are too close to rank with confidence. One of them has opposed spins and no net moment, and the values are for another. The spins lie 7.9 Å or more apart and hardly couple, so they would be paramagnetic at all but the lowest temperatures.", "This is the lowest state found from five collinear starts. With the full k-points, and relaxed only where that promised a gain, the best other state, in which the share of Ti–Ti pairs that are opposed is all at 7.93 Å and half at 7.98 Å, lies within 0.1 meV per Ti of it. The gap depends on the order: in r²SCAN+U+rVV10 and on the same k-points, another state, with opposed spins and no net moment, has a gap that is 0.16 eV wider.", "The electrons with a U may settle in several states, and this is the lowest that a search found in this cell. The orbitals with a U have less symmetry than the starting structure, and the atoms were free to follow. A run that starts from free atoms' orbitals, with high parallel spins, ends instead in a metal. That lies 61 meV per atom above the lowest state that a search of the orbitals finds, with both on a starting guess that a learned potential had relaxed and DFT hadn't."]}}